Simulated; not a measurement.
{"series": "adsorption of a growth species, as the crystal changes (reaction: GaH(g) → GaH*; face: (0001)-2×2 with metal adatoms; cover: none)", "what_changes": "the crystal", "about": "These values are gathered from the members' own records, and the series may have further members that aren't given here. A pair of members is compared in the methods that have both. The methods disagree on it if two put it in opposite orders, each by more than any stated margin, and it's otherwise too close to tell if one is within that margin. Signs are counted likewise. A percentage is null where the mean size is within the margin. Agreement between methods doesn't show that they're right.", "quantities": [{"quantity": "the adsorption energy, in eV", "methods_and_checks": ["Plane-wave PAW DFT on slabs in the DFT code, with no zero-point terms. A learned potential proposed the structures, r²SCAN+rVV10 converged them, and any other method is a single point on those. This sort of step hasn't been checked against measurements. Where 17 of our saddles' energies from the gas were set against experiments, mostly for small molecules on silicon and metals, r²SCAN+rVV10 was off by 0.38 eV on average (70% of their mean size), and too low in 16. On the same structures the error was 0.30 eV (55%) in rev-vdW-DF2, 0.28 eV (51%) in RPBE. RPBE has no dispersion term, so can put a state that dispersion binds, as it does a large adsorbed molecule, far too high. The methods' agreement is therefore also counted without it."], "members": [{"member": "AlN", "note": "Its own record lists a doubt.", "r²SCAN+rVV10": -3.14, "HSE06-D3(BJ)": -3.19, "rev-vdW-DF2": -2.72, "RPBE": -2.32, "ωB97M-V": -2.81}, {"member": "GaN", "r²SCAN+rVV10": -2.95, "HSE06-D3(BJ)": -2.95, "rev-vdW-DF2": -2.49, "RPBE": -2.05, "ωB97M-V": -2.58}, {"member": "InN", "r²SCAN+rVV10": -2.8, "HSE06-D3(BJ)": -2.81, "rev-vdW-DF2": -2.39, "RPBE": -1.99}], "agreement": {"margin": 0.03, "all methods but RPBE": {"on_each_member's_sign": {"agree": 3, "disagree": 0}, "on_each_pair's_order": {"agree": 3, "disagree": 0}}, "all methods": {"on_each_member's_sign": {"agree": 3, "disagree": 0}, "on_each_pair's_order": {"agree": 3, "disagree": 0}}, "HSE06-D3(BJ) against r²SCAN+rVV10": {"on_each_member's_sign": {"agree": 3, "disagree": 0}, "on_each_pair's_order": {"agree": 3, "disagree": 0}, "mean_difference": -0.02, "mean_absolute_difference_as_percent_of_the_mean_size": 0.7, "mean_absolute_difference_in_changes_between_members_as_percent_of_their_mean_size": 14.7}, "rev-vdW-DF2 against r²SCAN+rVV10": {"on_each_member's_sign": {"agree": 3, "disagree": 0}, "on_each_pair's_order": {"agree": 3, "disagree": 0}, "mean_difference": 0.43, "mean_absolute_difference_as_percent_of_the_mean_size": 14.5, "mean_absolute_difference_in_changes_between_members_as_percent_of_their_mean_size": 14.7}, "ωB97M-V against r²SCAN+rVV10": {"on_each_member's_sign": {"agree": 2, "disagree": 0}, "on_each_pair's_order": {"agree": 1, "disagree": 0}, "mean_difference": 0.35, "mean_absolute_difference_as_percent_of_the_mean_size": 11.5, "mean_absolute_difference_in_changes_between_members_as_percent_of_their_mean_size": 21.1}, "RPBE against r²SCAN+rVV10": {"on_each_member's_sign": {"agree": 3, "disagree": 0}, "on_each_pair's_order": {"agree": 3, "disagree": 0}, "mean_difference": 0.843, "mean_absolute_difference_as_percent_of_the_mean_size": 28.5, "mean_absolute_difference_in_changes_between_members_as_percent_of_their_mean_size": 26.5}}}]}